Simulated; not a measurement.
{"formula": "CaTi4O8", "space_group": "P-1", "property": "Bader charges", "method": {"name": "r²SCAN+U (U = 1.4 eV on Ti), with Bader's analysis of the density", "program": "our DFT code", "known_error": "In our tests on over 100 crystals, our DFT code's and VASP's mean charges of an element differed by 0.01 e in the median, and by about 0.3 e at most, in perchlorates, where our DFT code's match a calculation with all the electrons."}, "notes": ["Sites are numbered by element in the order of the structure's list, and are given only where an element's atoms differ by 0.05 e or more.", "A Bader charge is not an oxidation state: in a salt it's usually smaller, and in an alloy it also counts how the atoms share the space.", "Our own script averages the atoms' charges, and gives any maximum of the density on a bond between two like atoms of a non-metal or metalloid to those atoms.", "The remaining notes are on the crystal's structure and ground state.", "r²SCAN+U can choose the wrong magnetic order, or give one to a crystal that really has none.", "A U can give moments to a compound with one d electron that really has none, as it does the metal SrVO₃, and VO₂, whose ions really pair.", "With a U, an order of the d orbitals can distort a crystal far more than it really does."], "values": {"mean_charges_e": {"Ca": 1.66, "Ti": 2.18, "O": -1.3}, "charges_of_unlike_sites_e": {"Ti1": 2.3, "Ti2": 2.06, "O1": -1.3, "O2": -1.29, "O3": -1.34, "O4": -1.26}, "mean_basin_volumes_Å3": {"Ca": 13.0, "Ti": 7.8, "O": 15.8}}, "structure": {"cell": {"a": 5.997, "b": 6.018, "c": 6.263, "alpha": 61.53, "beta": 77.96, "gamma": 60.61}, "sites": [["Ca", "1a", 0, 0, 0], ["Ti", "2i", 0.0105, 0.7138, 0.5636], ["Ti", "2i", 0.4983, 0.2478, 0.5059], ["O", "2i", 0.1543, 0.3153, 0.695], ["O", "2i", 0.1563, 0.8399, 0.6918], ["O", "2i", 0.303, 0.6902, 0.3324], ["O", "2i", 0.32, 0.1929, 0.3149]], "relaxed_in": "r²SCAN+U (U = 1.4 eV on Ti)", "starting_structure": "a calculated one from the Alexandria database"}, "ground_state": {"method": "r²SCAN+U", "program": "our DFT code", "energy_above_hull_meV_per_atom": 76, "magnetic_order": "antiferromagnetic"}, "notes_on_the_results": {"notes": ["The remaining notes are on the crystal's structure and ground state.", "The crystal's relaxation began in space group C2/m with 13 atoms in the primitive cell, and didn't keep that symmetry.", "Against the structure on which the magnetic orders were first compared, the lowest one's relaxation shifts atoms by up to 0.07 Å."]}, "run_times": {"this_property": ["Our DFT code, r²SCAN+U single point with Bader charges (26 atoms, 128 k-points, spin-polarised): 2.1 min on 16 vCPUs (AMD EPYC)."]}}